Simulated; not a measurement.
{"formula": "Cu7ZnAl4", "space_group": "P-1", "property": "optical response and colour of a metal", "method": {"name": "r²SCAN", "program": "dft", "known_error": "In our tests on 21 metals, its reflectance near 633 nm missed the measured one by 4 percentage points in the median, but by 19 to 28 in copper, TiN and AuAl₂, and in an earlier test by 38 in VN."}, "notes": ["The spectrum is that of independent particles, without local fields or spin–orbit coupling. The free electrons' damping isn't calculated, but taken as 0.1 eV. The transitions between bands are smeared by 0.1 eV, and their lifetimes, which would smooth peaks and dips, are left out.", "A reflectance is a flat surface's at normal incidence, and the colour is that of its mirror reflection in daylight. They and ε are means over polarisations. The film is free-standing and has that mean ε, and the sunlight is AM1.5G. The sphere is far smaller than the wavelength, and a value for a range is a mean over photon energy.", "r²SCAN puts the filled d bands of Cu too high, so any transitions from them begin too low, in a true metal by some tenths of an eV.", "The lowest plasmon is taken as the first energy at which ε₁ rises through zero with an ε₂ under 2, or under 5 if that zero is sharp. The strongest peak of energy loss can lie far higher. Over 8 eV ε₁ often grazes zero, so the plasmon can be many eV wide, and another zero could have counted. Its energy hasn't been tested against measurement."], "values": {"unscreened_plasma_energy_of_free_electrons_eV": 7.05, "least_unscreened_plasma_energy_over_polarisations_eV": 6.63, "polarisation_of_plasmon_and_onset": "in the direction in which the crystal conducts best", "lowest_plasmon_eV": 15.39, "interband_onset_eV": null, "reflectance_percent": {"450 nm": 60, "550 nm": 63, "633 nm": 63, "650 nm": 63}, "permittivity_at_633_nm": {"ε1": -7.7, "ε2": 24}, "interband_ε2": {"0.5 eV": 73, "0.75 eV": 33, "1 eV": 16, "1.25 eV": 15, "1.5 eV": 21, "2 eV": 23, "3 eV": 15, "5 eV": 6.9}, "plasmonic_quality_−ε1/ε2_at_633_nm": 0.32, "colour_CIELAB": {"L*": 83, "a*": 0, "b*": 2, "C*": 2}, "sunlight_absorbed_by_an_opaque_piece_percent": 30, "daylight_through_a_10_nm_film_percent": 19, "width_of_hyperbolic_range_eV": 0.0, "absorption_of_a_small_sphere_in_water_um2_per_um3": {"400 to 700 nm": 13, "700 to 1350 nm": 4.9}, "mean_interband_ε2_from_800_to_2500_nm": 26}, "structure": {"cell": {"a": 5.076, "b": 5.305, "c": 6.111, "alpha": 75.65, "beta": 81.79, "gamma": 72.32}, "sites": [["Cu", "1a", 0, 0, 0], ["Cu", "2i", 0.1762, 0.3262, 0.6653], ["Cu", "2i", 0.252, 0.505, 0.9854], ["Cu", "2i", 0.4028, 0.8394, 0.6529], ["Zn", "1d", 0.5, 0, 0], ["Al", "2i", 0.0886, 0.1892, 0.324], ["Al", "2i", 0.3292, 0.6473, 0.3238]], "relaxed_in": "r²SCAN", "starting_structure": "a calculated one from the Alexandria database"}, "ground_state": {"method": "r²SCAN", "program": "dft", "energy_above_hull_meV_per_atom": 48, "magnetic_order": "none"}, "notes_on_the_results": {"notes": ["The free electrons' plasma energy is 7.05 eV (7.8 at 35° from a, 6.7 at 54° from c and 6.6 at 37° from c). The plasmon is given for light polarised in the direction in which the crystal conducts best. With the transitions between bands, the lowest plasmon lies at 15.39 eV, where that polarisation's ε₁ rises through zero and ε₂, with the free electrons' part, is 0.86.", "Up to 8 eV, the mean ε₂ of the transitions between bands has a local peak of 24 at 1.8 eV. For light polarised in the direction in which the crystal conducts best, the ε₂ of the transitions between bands is already over 1 at 0.3 eV, the lowest energy that is looked at, so no onset is given. A clear window, in which it stays under 1 just above the plasmon, is looked for only where the plasmon lies under 5 eV.", "At 633 nm, depending on the polarisation, the reflectance runs from 58 to 67%, a contrast of 10 points by the unrounded values.", "The absorption of a small sphere of it in water has no strong, clear peak between 0.5 and 5 eV, but rises to 77 μm² per μm³ by 5 eV. The sphere's plasmon needs ε₁ near −3.5 and a small ε₂."]}, "run_times": {"this_property": ["r²SCAN single point with independent-particle optics (12 atoms, 420 k-points, 210-point k-mesh for the optics, 129 bands, k·p interpolation between the k-points): 77 s on 16 vCPUs (AMD EPYC)."]}}